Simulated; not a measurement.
{"material": "amorphous Ge₉Te₇₁S₂₀", "nominal_atomic_percent": {"Ge": 9.0, "S": 20.0, "Te": 71.0}, "how_its_cells_were_made": "A learned potential (a NEP) cooled 6 melts of about 100 atoms (starting temperature 1200 K) at 0.7 K/ps, under 0.3 GPa, and another, PET-MAD, annealed them. VASP, in r²SCAN+rVV10 without spin, then relaxed each glass's atoms and volume at 0 K. The melts were cooled under a load, which was chosen to bring six trial glasses near their measured densities. So fast a quench leaves more disorder than a real glass has, and the composition may really crystallise or unmix.", "caution": "Some of these results are doubtful; see the notes after them.", "cell": "Number 4 of 6. One cell's values scatter about the glass's.", "atoms_in_the_cell": {"Ge": 9, "S": 20, "Te": 71}, "structure": {"method": "A learned potential's quench, last relaxed in r²SCAN+rVV10 by our DFT code.", "cubic_cell_side_angstrom": 14.926, "positions_angstrom": {"Ge": [[3.02, 5.75, 11.82], [3.65, 14.59, 8.59], [12.48, 2.59, 9.95], [0.65, 1.13, 9.38], [5.32, 3.56, 13.33], [5.87, 7.08, 13.27], [4.03, 0.31, 5.18], [7.58, 0.6, 5.43], [3.64, 2.6, 10.44]], "S": [[1.44, 14.18, 8.49], [4.49, 13.61, 10.38], [6.74, 5.12, 12.53], [4.14, 1.84, 8.43], [7.39, 13.49, 4.65], [3.58, 4.76, 9.91], [11.45, 3.03, 11.86], [0.88, 6.24, 11.9], [4.54, 13.71, 6.76], [1.76, 1.71, 11.25], [9.33, 1.64, 4.45], [13.51, 0.55, 10.03], [5.73, 1.8, 4.92], [3.27, 4.39, 13.59], [5.35, 1.99, 11.74], [2.18, 1.48, 5.65], [14.16, 4.08, 9.79], [5.02, 6.97, 0.39], [11.16, 10.51, 0.67], [4.19, 7.66, 11.9]], "Te": [[3.54, 13.88, 3.06], [5.8, 6.12, 6.66], [12.72, 11.91, 4.09], [3.72, 8.32, 8.23], [0.9, 6.8, 14.34], [9.77, 6.34, 5.7], [14.88, 6.65, 6.72], [13.11, 0.46, 5.92], [9.58, 5.68, 14.24], [8.79, 10.45, 5.08], [1.66, 13.38, 12.95], [7.76, 0.35, 8.06], [2.13, 11.51, 0.24], [5.95, 2.33, 0.65], [6.92, 7.67, 1.82], [10.91, 11.01, 13.16], [5.41, 10.51, 2.45], [6.3, 13.9, 2.23], [0.33, 3.18, 7.82], [8.3, 9.07, 7.62], [8.69, 8.88, 10.7], [5.81, 9.94, 5.21], [13.85, 8.75, 2.88], [14.33, 11.74, 10.37], [10.87, 13.03, 10.11], [3.02, 8.92, 5.51], [7.17, 11.59, 8.01], [9.17, 2.01, 14.64], [10.27, 0.82, 12.36], [9.31, 14.31, 1.1], [7.69, 4.66, 5.15], [0.84, 8.26, 8.86], [12.5, 8.18, 12.58], [3.88, 5.31, 3.07], [9.23, 11.32, 1.85], [0.73, 12.36, 4.17], [9.64, 8.24, 3.6], [11.05, 14.63, 4.24], [11.51, 3.54, 2.19], [11.61, 7.22, 0.47], [12.87, 9.05, 9.78], [4.73, 11.23, 14.1], [8.42, 5.26, 1.75], [4.04, 11.25, 9.52], [8.84, 13.01, 13.6], [3.51, 2.79, 1.99], [14.58, 1.9, 14.33], [11.68, 6.57, 8.84], [13.27, 4.95, 0.5], [12.75, 4.45, 4.54], [8.45, 2.87, 8.93], [7.68, 8.95, 13.31], [13.03, 8.31, 5.57], [10.8, 13.74, 7.35], [2.86, 9.39, 2.44], [3.62, 4.76, 5.78], [12.2, 11.33, 6.75], [8.17, 12.52, 10.49], [0.35, 1.01, 3.9], [1.81, 10.52, 11.1], [2.03, 0.63, 14.73], [14.73, 9.39, 13.93], [13.08, 0.77, 1.53], [13.75, 12.58, 13.22], [0.94, 6.93, 2.69], [5.25, 13.96, 14.36], [13.93, 13.01, 1.2], [9.69, 6.21, 10.68], [0.34, 3.88, 3.68], [10.94, 2.92, 7.84], [1.56, 11.22, 6.42]]}}, "density": {"method": "The volume that VASP's r²SCAN+rVV10 gave after the learned potential's quench.", "known_error": "It was about 4% under the measured density in 32 chalcogenide glasses and films.", "g_per_cm3": 5.17}, "thermal_conductivity": {"method": "Calculated by the harmonic theory of Allen and Feldman, in r²SCAN+rVV10 without spin, by our plane-wave PAW DFT code. That relaxed the cell's atoms again at its volume, to 0.003 eV/Å, and found its force constants by perturbation theory, at 300 eV and Γ. They were interpolated to 4×4×4 wavevectors. The long-ranged forces of the Born charges are left out in this cell, where the filled and empty levels at that k-point, which may be a defect's, lie within 0.5 eV, and the levels there are smeared by 0.05 eV. A mode's diffusivity sums its couplings to the others by the heat flux, and we gave that sum's delta function a Gaussian's standard deviation of 0.31 meV, which is four spacings of the lower half of the modes. The modes have Bose–Einstein statistics, and the structure is frozen at every temperature. Anharmonicity, the long free paths of sound waves, any electrons' heat and a film's interfaces are left out.", "known_error": "It usually reads low, and it failed its check on changes. For about 35 chalcogenide glasses and films at room temperature, it gave a median of about 0.75 of the measured value, and 0.6 to 1.15 for eight in ten. Most bulk selenides read about 0.7, as did Ge₂Sb₂Te₅, the best-measured film, while one laboratory's films and two Te-rich glasses mostly read high. It followed the changes among bulk Ge–Ga–Se glasses, but among like tellurides it did worse than assuming none. Other temperatures are unchecked, and many such glasses soften or crystallise below 600 K.", "cautions": ["Some of these results are doubtful; see the notes after them."], "at_300_k_w_per_m_k": 0.155, "along_x_y_and_z_at_300_k_w_per_m_k": [0.153, 0.131, 0.182], "by_temperature_w_per_m_k": {"100 K": 0.146, "150 K": 0.152, "200 K": 0.154, "250 K": 0.155, "300 K": 0.155, "400 K": 0.156, "500 K": 0.156, "600 K": 0.156}, "notes_on_the_results": {"cautions": ["In this cell, some interpolated modes away from Γ are imaginary, and are left out.", "In this cell, halving or doubling the Gaussian changes the value at 300 K by 19%.", "In this cell, halving or doubling the Gaussian changes the value at 100 K by 20%."]}}, "notes_on_the_results": {"caution": ["Some or all of this glass's cells have partly unmixed, into domains about as wide as a cell. So the values can depend on the cell's size, and needn't be a uniform glass's. "]}, "run_times": ["r²SCAN+rVV10 relaxation, perturbation theory and Allen–Feldman sums in our DFT code (100 atoms): 1,007 s on 16 vCPUs (AMD EPYC)."]}